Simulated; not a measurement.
{"material": "amorphous Si₀.₆Hf₀.₄O₂ on 3C-SiC", "family": "amorphous insulators on silicon, germanium and other cubic channels", "design": {"channel": "3C-SiC", "host": "Si", "guest": "Hf", "share": 0.4, "nitrogen": 0}, "what": "one periodic stack of amorphous Si₀.₆Hf₀.₄O₂ and 3C-SiC(001), with two interfaces", "formula": "Hf12C60O80Si88", "method": "A stack is periodic, with two abrupt interfaces on 3C-SiC(001), and has no native oxide, interlayer, hydrogen or fixed charge. Both of the channel's faces end in Si. The insulator has just enough extra anions to take the electrons of the faces' cut bonds. The insulator was melted and quenched between the faces by the learned potential PET-MAD, with every mass set to 25 u, under restraints that keep the channel whole, its back bonds free of anions, the anions apart and the film unpolarised. Then r²SCAN relaxed it for up to about eight steps at one k-point, with the channel's inner planes held, and lined up the two sides by the potentials at their atoms. The insulator's edges are medians over 6 cells of the glass alone, which PET-MAD quenched and r²SCAN relaxed. They are from PBE0 with 1/ε∞ of exact exchange, in one snapshot of PET-MAD's zero-point and 300 K vibrations. The channel's edges are HSE06's at r²SCAN's lattice, with the valence edge raised as spin–orbit coupling raises r²SCAN's. The code is our DFT code, but for the channel's lattice and spin–orbit shift and the glass's ε∞, which are VASP's.", "check_against_measurements": {"summary": "This method failed its check, against internal photoemission from one group on 12 channels and photoemission from seven groups on silicon. Between channels, a change in the insulator's conduction edge over the channel's valence edge was 0.68 eV off (root mean square), where 0.5 was allowed and predicting no change gives 0.70. A change of insulator was 0.69 eV off for electrons, against 0.64, and 0.87 for holes, against 0.92. Without silica, both were about twice as far off as predicting no change. Against internal photoemission, the conduction edges of insulators other than silica lay 0.5 eV too low on silicon, on average, and 0.5 eV too high on germanium. Barriers for holes were 0.7 eV too high on average, and Al₂O₃'s and HfO₂'s on silicon 0.9 to 2.3 eV too high. Nine of the alloy channels weren't compared, SiGe among them. The channel's gap, which the barrier for electrons subtracts, is unchecked, as are the density, the permittivity and the bonds.", "properties": {}}, "caveats": ["The potential feels no long-range field, and it sets where the ions near the interface end up, and so the interface's dipole. Melting eight pairs again in r²SCAN moved their mean barriers by up to 0.7 eV, and the standard errors leave that out.", "A stack has a gap if r²SCAN gives it over 0.3 eV at its one k-point. The others are averaged in, and the mean is unsound if they are the majority.", "By our own rule, a cell is partly crystallised if its cations' strongest Bragg peak is over half a perfect crystal's. Glassy ones have 0.15 to 0.4 of it, and some lie between.", "The hybrid's gaps of these glasses can miss those of real films by about 2 eV either way. Silica's is 9.9 eV against a measured 8.9 (Afanas'ev and Stesmans, 2000)."], "against_photoemission": "This very pair wasn't compared. In the check's SiO₂ on 3C-SiC, the insulator's conduction edge over the channel's valence edge is within 0.1 eV of one group's measured value, and the barrier for holes is 1.09 eV above what follows from that group's gap of the insulator. This design may miss by another amount.", "this_stack": {"electron_barrier_ev": 2.561, "hole_barrier_ev": 3.198, "r2scan_gap_at_one_k_point_ev": 2.659}, "mean_of_all_stacks": {"electron_barrier_ev": 2.93, "hole_barrier_ev": 2.829, "percent_with_a_gap": 100.0}, "partly_crystallised": false, "strongest_bragg_peak_of_the_cations": 0.23, "mean_atom_of_the_channel_faces": {"bonds_to_insulator_anions": 2.0, "bonds_to_insulator_cations": 0.0, "bonds_along_the_face": 0.0, "share_with_under_four_bonds": 0.0}, "largest_force_left_ev_angstrom": 0.671, "quench_ps": 13.8, "structure_from_learned_potential": {"lattice_angstrom": [[8.708, 4.354, 0.0], [-4.354, 8.708, 0.0], [0.0, 0.0, 32.186]], "sites_fractional": [["Si", 0.9819, 0.9962, 0.4021], ["Si", 0.2648, 0.0785, 0.4049], ["Si", 0.1891, 0.3962, 0.4014], ["Si", 0.4713, 0.4876, 0.409], ["Si", 0.4034, 0.803, 0.4038], ["Si", 0.6965, 0.9, 0.4044], ["Si", 0.6278, 0.2126, 0.4101], ["Si", 0.9113, 0.3038, 0.4023], ["Si", 0.837, 0.6122, 0.4111], ["Si", 0.1192, 0.7066, 0.4019], ["C", 0.247, 0.2414, 0.3724], ["C", 0.3443, 0.9468, 0.3698], ["C", 0.4518, 0.6451, 0.3738], ["C", 0.5498, 0.3496, 0.3751], ["C", 0.6472, 0.0554, 0.3739], ["C", 0.7544, 0.7464, 0.3744], ["C", 0.854, 0.4587, 0.3735], ["C", 0.9465, 0.1503, 0.3694], ["C", 0.0498, 0.8508, 0.3699], ["C", 0.1526, 0.5509, 0.3693], ["Si", 0.0982, 0.1975, 0.3369], ["Si", 0.1981, 0.8992, 0.3362], ["Si", 0.3033, 0.5995, 0.3374], ["Si", 0.4009, 0.2958, 0.3393], ["Si", 0.4976, 0.003, 0.3388], ["Si", 0.6027, 0.696, 0.3397], ["Si", 0.6998, 0.4044, 0.3398], ["Si", 0.7961, 0.1009, 0.3375], ["Si", 0.8996, 0.7982, 0.3378], ["Si", 0.0005, 0.5029, 0.3373], ["C", 0.15, 0.05, 0.3044], ["C", 0.45, 0.15, 0.3044], ["C", 0.35, 0.45, 0.3044], ["C", 0.65, 0.55, 0.3044], ["C", 0.55, 0.85, 0.3044], ["C", 0.85, 0.95, 0.3044], ["C", 0.75, 0.25, 0.3044], ["C", 0.05, 0.35, 0.3044], ["C", 0.95, 0.65, 0.3044], ["C", 0.25, 0.75, 0.3044], ["Si", 0.0, 0.0, 0.2706], ["Si", 0.3, 0.1, 0.2706], ["Si", 0.2, 0.4, 0.2706], ["Si", 0.5, 0.5, 0.2706], ["Si", 0.4, 0.8, 0.2706], ["Si", 0.7, 0.9, 0.2706], ["Si", 0.6, 0.2, 0.2706], ["Si", 0.9, 0.3, 0.2706], ["Si", 0.8, 0.6, 0.2706], ["Si", 0.1, 0.7, 0.2706], ["C", 0.25, 0.25, 0.2367], ["C", 0.35, 0.95, 0.2367], ["C", 0.45, 0.65, 0.2367], ["C", 0.55, 0.35, 0.2367], ["C", 0.65, 0.05, 0.2367], ["C", 0.75, 0.75, 0.2367], ["C", 0.85, 0.45, 0.2367], ["C", 0.95, 0.15, 0.2367], ["C", 0.05, 0.85, 0.2367], ["C", 0.15, 0.55, 0.2367], ["Si", 0.1, 0.2, 0.2029], ["Si", 0.2, 0.9, 0.2029], ["Si", 0.3, 0.6, 0.2029], ["Si", 0.4, 0.3, 0.2029], ["Si", 0.5, 1.0, 0.2029], ["Si", 0.6, 0.7, 0.2029], ["Si", 0.7, 0.4, 0.2029], ["Si", 0.8, 0.1, 0.2029], ["Si", 0.9, 0.8, 0.2029], ["Si", 1.0, 0.5, 0.2029], ["C", 0.15, 0.05, 0.1691], ["C", 0.45, 0.15, 0.1691], ["C", 0.35, 0.45, 0.1691], ["C", 0.65, 0.55, 0.1691], ["C", 0.55, 0.85, 0.1691], ["C", 0.85, 0.95, 0.1691], ["C", 0.75, 0.25, 0.1691], ["C", 0.05, 0.35, 0.1691], ["C", 0.95, 0.65, 0.1691], ["C", 0.25, 0.75, 0.1691], ["Si", 0.0, 0.0, 0.1353], ["Si", 0.3, 0.1, 0.1353], ["Si", 0.2, 0.4, 0.1353], ["Si", 0.5, 0.5, 0.1353], ["Si", 0.4, 0.8, 0.1353], ["Si", 0.7, 0.9, 0.1353], ["Si", 0.6, 0.2, 0.1353], ["Si", 0.9, 0.3, 0.1353], ["Si", 0.8, 0.6, 0.1353], ["Si", 0.1, 0.7, 0.1353], ["C", 0.25, 0.25, 0.1015], ["C", 0.35, 0.95, 0.1015], ["C", 0.45, 0.65, 0.1015], ["C", 0.55, 0.35, 0.1015], ["C", 0.65, 0.05, 0.1015], ["C", 0.75, 0.75, 0.1015], ["C", 0.85, 0.45, 0.1015], ["C", 0.95, 0.15, 0.1015], ["C", 0.05, 0.85, 0.1015], ["C", 0.15, 0.55, 0.1015], ["Si", 0.1036, 0.2025, 0.0662], ["Si", 0.2006, 0.9037, 0.0683], ["Si", 0.2971, 0.6027, 0.0687], ["Si", 0.3951, 0.3007, 0.0654], ["Si", 0.5032, 0.0013, 0.0652], ["Si", 0.6023, 0.6999, 0.0685], ["Si", 0.6993, 0.399, 0.0687], ["Si", 0.7959, 0.0988, 0.0664], ["Si", 0.8982, 0.8008, 0.0682], ["Si", 0.0011, 0.5004, 0.0683], ["C", 0.154, 0.0512, 0.0321], ["C", 0.4479, 0.1516, 0.0275], ["C", 0.3409, 0.4568, 0.0332], ["C", 0.6499, 0.5486, 0.036], ["C", 0.5581, 0.8465, 0.0325], ["C", 0.8465, 0.9472, 0.032], ["C", 0.7457, 0.2521, 0.0333], ["C", 0.0522, 0.3546, 0.0323], ["C", 0.9497, 0.6508, 0.0359], ["C", 0.2497, 0.7543, 0.0359], ["Si", 0.9986, 0.0043, 0.0013], ["Si", 0.3032, 0.0704, 0.9933], ["Si", 0.1865, 0.4373, 0.9967], ["Si", 0.4942, 0.5144, 0.0037], ["Si", 0.4038, 0.7904, 0.0031], ["Si", 0.7126, 0.8659, 0.9957], ["Si", 0.593, 0.2363, 0.9966], ["Si", 0.8999, 0.2975, 0.0014], ["Si", 0.8053, 0.583, 0.0035], ["Si", 0.0939, 0.7194, 0.0035], ["Hf", 0.4622, 0.0732, 0.6795], ["O", 0.8417, 0.9492, 0.4283], ["O", 0.0274, 0.9563, 0.6859], ["O", 0.1158, 0.0456, 0.428], ["O", 0.8564, 0.8062, 0.7297], ["Hf", 0.1681, 0.2609, 0.5337], ["Si", 0.7435, 0.3671, 0.8137], ["O", 0.047, 0.8596, 0.9772], ["O", 0.5275, 0.82, 0.8257], ["O", 0.6066, 0.3537, 0.8432], ["O", 0.2079, 0.3668, 0.9525], ["O", 0.1293, 0.2861, 0.7618], ["Si", 0.1441, 0.4858, 0.5896], ["O", 0.2542, 0.1224, 0.9478], ["O", 0.8519, 0.4423, 0.9774], ["O", 0.6925, 0.9346, 0.9505], ["Si", 0.8647, 0.942, 0.6991], ["O", 0.1337, 0.5285, 0.7936], ["O", 0.4945, 0.8639, 0.665], ["O", 0.5956, 0.9526, 0.5834], ["O", 0.5129, 0.2466, 0.5663], ["O", 0.5693, 0.6992, 0.5024], ["O", 0.5353, 0.3815, 0.977], ["O", 0.564, 0.1727, 0.7216], ["O", 0.1237, 0.7716, 0.8268], ["Si", 0.7023, 0.4461, 0.6517], ["O", 0.5553, 0.0478, 0.8875], ["O", 0.1743, 0.0763, 0.5542], ["O", 0.7776, 0.5907, 0.458], ["O", 0.9879, 0.6616, 0.4291], ["O", 0.4098, 0.5923, 0.6864], ["Hf", 0.4093, 0.3513, 0.8295], ["Si", 0.9565, 0.7297, 0.5877], ["Si", 0.1266, 0.9418, 0.8258], ["O", 0.7644, 0.172, 0.5686], ["Si", 0.1106, 0.8486, 0.6578], ["O", 0.6742, 0.4636, 0.5289], ["Si", 0.2281, 0.6512, 0.8108], ["O", 0.0579, 0.2283, 0.8965], ["O", 0.3592, 0.0495, 0.4441], ["Hf", 0.525, 0.6282, 0.8017], ["O", 0.3308, 0.7089, 0.7739], ["Hf", 0.2599, 0.1313, 0.7513], ["O", 0.394, 0.9669, 0.7341], ["O", 0.7373, 0.3546, 0.6929], ["Hf", 0.4207, 0.7717, 0.7185], ["O", 0.4891, 0.0151, 0.5116], ["O", 0.2803, 0.4453, 0.5605], ["Hf", 0.4889, 0.8344, 0.5408], ["Hf", 0.6496, 0.7815, 0.6275], ["Hf", 0.4971, 0.4537, 0.5737], ["O", 0.1386, 0.5866, 0.9769], ["Si", 0.0907, 0.4433, 0.7522], ["O", 0.0512, 0.3505, 0.4273], ["Si", 0.1741, 0.9226, 0.5712], ["O", 0.5904, 0.1442, 0.6361], ["O", 0.3623, 0.9228, 0.9759], ["O", 0.3149, 0.2837, 0.8812], ["O", 0.2084, 0.5392, 0.6319], ["Hf", 0.4478, 0.995, 0.8399], ["O", 0.3274, 0.2467, 0.4964], ["Si", 0.6793, 0.0651, 0.9198], ["O", 0.4492, 0.6518, 0.9772], ["Si", 0.719, 0.2228, 0.725], ["O", 0.0316, 0.5902, 0.5692], ["Si", 0.6132, 0.128, 0.5871], ["O", 0.8164, 0.104, 0.8952], ["O", 0.9489, 0.1509, 0.9781], ["O", 0.7946, 0.7257, 0.5853], ["O", 0.4522, 0.4514, 0.7787], ["O", 0.3458, 0.5785, 0.8412], ["O", 0.3976, 0.1616, 0.8014], ["O", 0.1739, 0.4867, 0.7108], ["O", 0.7302, 0.5336, 0.7978], ["O", 0.3207, 0.4439, 0.4279], ["O", 0.6463, 0.1826, 0.9528], ["O", 0.2583, 0.9723, 0.8557], ["O", 0.288, 0.1624, 0.6904], ["O", 0.0069, 0.7406, 0.636], ["O", 0.5475, 0.4919, 0.4531], ["O", 0.9359, 0.4906, 0.7413], ["O", 0.1508, 0.9877, 0.7782], ["O", 0.5926, 0.7009, 0.7464], ["Si", 0.2506, 0.5803, 0.6783], ["O", 0.9852, 0.3014, 0.5125], ["O", 0.2101, 0.7491, 0.6866], ["Si", 0.2083, 0.2484, 0.9173], ["O", 0.2591, 0.7542, 0.4279], ["O", 0.7419, 0.2784, 0.7714], ["O", 0.5561, 0.2033, 0.4548], ["O", 0.8725, 0.2978, 0.8396], ["Hf", 0.853, 0.3465, 0.5581], ["Si", 0.4343, 0.1318, 0.4811], ["O", 0.0624, 0.3406, 0.5873], ["O", 0.2008, 0.9236, 0.622], ["O", 0.7738, 0.905, 0.6588], ["Si", 0.6455, 0.5631, 0.4871], ["O", 0.8214, 0.0919, 0.7174], ["O", 0.7612, 0.716, 0.9766], ["O", 0.9967, 0.0342, 0.8419], ["O", 0.0231, 0.8576, 0.5628], ["O", 0.5509, 0.4305, 0.6309], ["O", 0.5505, 0.849, 0.4271], ["Hf", 0.7843, 0.6196, 0.7333], ["O", 0.2904, 0.8295, 0.5497], ["Si", 0.9372, 0.1685, 0.867], ["O", 0.7782, 0.2599, 0.4289], ["O", 0.7162, 0.6072, 0.6704], ["O", 0.8076, 0.4266, 0.6138], ["O", 0.5186, 0.671, 0.5855]]}, "structure_after_r2scan": {"lattice_angstrom": [[8.708, 4.354, 0.0], [-4.354, 8.708, 0.0], [0.0, 0.0, 32.186]], "sites_fractional": [["Si", 0.9831, 0.9955, 0.402], ["Si", 0.2662, 0.0796, 0.4063], ["Si", 0.1908, 0.3958, 0.4018], ["Si", 0.474, 0.4869, 0.4098], ["Si", 0.404, 0.8016, 0.404], ["Si", 0.6976, 0.9, 0.4042], ["Si", 0.6305, 0.2125, 0.4091], ["Si", 0.9131, 0.304, 0.402], ["Si", 0.8374, 0.6138, 0.41], ["Si", 0.1194, 0.706, 0.4018], ["C", 0.2479, 0.241, 0.3729], ["C", 0.346, 0.9482, 0.3711], ["C", 0.453, 0.6442, 0.3743], ["C", 0.5513, 0.3501, 0.3753], ["C", 0.6486, 0.0552, 0.3738], ["C", 0.7546, 0.7469, 0.374], ["C", 0.8548, 0.4589, 0.3734], ["C", 0.9478, 0.1501, 0.3695], ["C", 0.0507, 0.8504, 0.3698], ["C", 0.1537, 0.5502, 0.3696], ["Si", 0.0994, 0.1973, 0.3372], ["Si", 0.1994, 0.9, 0.3367], ["Si", 0.3039, 0.599, 0.3377], ["Si", 0.4012, 0.2962, 0.3396], ["Si", 0.4982, 0.0031, 0.339], ["Si", 0.6028, 0.6961, 0.3397], ["Si", 0.7006, 0.4043, 0.3398], ["Si", 0.7974, 0.1011, 0.3375], ["Si", 0.9004, 0.7984, 0.3377], ["Si", 0.0015, 0.5031, 0.3374], ["C", 0.15, 0.05, 0.3044], ["C", 0.45, 0.15, 0.3044], ["C", 0.35, 0.45, 0.3044], ["C", 0.65, 0.55, 0.3044], ["C", 0.55, 0.85, 0.3044], ["C", 0.85, 0.95, 0.3044], ["C", 0.75, 0.25, 0.3044], ["C", 0.05, 0.35, 0.3044], ["C", 0.95, 0.65, 0.3044], ["C", 0.25, 0.75, 0.3044], ["Si", 0.0, 0.0, 0.2706], ["Si", 0.3, 0.1, 0.2706], ["Si", 0.2, 0.4, 0.2706], ["Si", 0.5, 0.5, 0.2706], ["Si", 0.4, 0.8, 0.2706], ["Si", 0.7, 0.9, 0.2706], ["Si", 0.6, 0.2, 0.2706], ["Si", 0.9, 0.3, 0.2706], ["Si", 0.8, 0.6, 0.2706], ["Si", 0.1, 0.7, 0.2706], ["C", 0.25, 0.25, 0.2367], ["C", 0.35, 0.95, 0.2367], ["C", 0.45, 0.65, 0.2367], ["C", 0.55, 0.35, 0.2367], ["C", 0.65, 0.05, 0.2367], ["C", 0.75, 0.75, 0.2367], ["C", 0.85, 0.45, 0.2367], ["C", 0.95, 0.15, 0.2367], ["C", 0.05, 0.85, 0.2367], ["C", 0.15, 0.55, 0.2367], ["Si", 0.1, 0.2, 0.2029], ["Si", 0.2, 0.9, 0.2029], ["Si", 0.3, 0.6, 0.2029], ["Si", 0.4, 0.3, 0.2029], ["Si", 0.5, 1.0, 0.2029], ["Si", 0.6, 0.7, 0.2029], ["Si", 0.7, 0.4, 0.2029], ["Si", 0.8, 0.1, 0.2029], ["Si", 0.9, 0.8, 0.2029], ["Si", 1.0, 0.5, 0.2029], ["C", 0.15, 0.05, 0.1691], ["C", 0.45, 0.15, 0.1691], ["C", 0.35, 0.45, 0.1691], ["C", 0.65, 0.55, 0.1691], ["C", 0.55, 0.85, 0.1691], ["C", 0.85, 0.95, 0.1691], ["C", 0.75, 0.25, 0.1691], ["C", 0.05, 0.35, 0.1691], ["C", 0.95, 0.65, 0.1691], ["C", 0.25, 0.75, 0.1691], ["Si", 0.0, 0.0, 0.1353], ["Si", 0.3, 0.1, 0.1353], ["Si", 0.2, 0.4, 0.1353], ["Si", 0.5, 0.5, 0.1353], ["Si", 0.4, 0.8, 0.1353], ["Si", 0.7, 0.9, 0.1353], ["Si", 0.6, 0.2, 0.1353], ["Si", 0.9, 0.3, 0.1353], ["Si", 0.8, 0.6, 0.1353], ["Si", 0.1, 0.7, 0.1353], ["C", 0.25, 0.25, 0.1015], ["C", 0.35, 0.95, 0.1015], ["C", 0.45, 0.65, 0.1015], ["C", 0.55, 0.35, 0.1015], ["C", 0.65, 0.05, 0.1015], ["C", 0.75, 0.75, 0.1015], ["C", 0.85, 0.45, 0.1015], ["C", 0.95, 0.15, 0.1015], ["C", 0.05, 0.85, 0.1015], ["C", 0.15, 0.55, 0.1015], ["Si", 0.1037, 0.2025, 0.0661], ["Si", 0.2009, 0.9035, 0.0681], ["Si", 0.2969, 0.6019, 0.0686], ["Si", 0.3961, 0.3003, 0.0654], ["Si", 0.5031, 0.0005, 0.0655], ["Si", 0.6022, 0.6989, 0.0687], ["Si", 0.6992, 0.3989, 0.0686], ["Si", 0.7961, 0.099, 0.0665], ["Si", 0.898, 0.8006, 0.0682], ["Si", 0.0013, 0.5006, 0.0682], ["C", 0.1548, 0.0516, 0.032], ["C", 0.4502, 0.1505, 0.0279], ["C", 0.341, 0.4557, 0.0332], ["C", 0.6498, 0.5482, 0.0361], ["C", 0.5566, 0.8447, 0.0336], ["C", 0.8455, 0.9472, 0.0322], ["C", 0.7462, 0.252, 0.0335], ["C", 0.0525, 0.3547, 0.0325], ["C", 0.9496, 0.6507, 0.0361], ["C", 0.2492, 0.7533, 0.0361], ["Si", 0.9985, 0.0038, 0.0018], ["Si", 0.3067, 0.071, 0.9941], ["Si", 0.1865, 0.4365, 0.9969], ["Si", 0.4945, 0.5127, 0.0039], ["Si", 0.4035, 0.7893, 0.0037], ["Si", 0.7087, 0.8647, 0.9973], ["Si", 0.5954, 0.2345, 0.9967], ["Si", 0.9, 0.2982, 0.0019], ["Si", 0.8051, 0.5838, 0.0038], ["Si", 0.0938, 0.7186, 0.0038], ["Hf", 0.4855, 0.0885, 0.6877], ["O", 0.8427, 0.9483, 0.4281], ["O", 0.0703, 0.985, 0.6932], ["O", 0.1163, 0.0429, 0.4282], ["O", 0.8774, 0.8456, 0.7302], ["Hf", 0.2008, 0.2829, 0.5424], ["Si", 0.744, 0.3532, 0.8215], ["O", 0.0467, 0.859, 0.978], ["O", 0.549, 0.8512, 0.8209], ["O", 0.5954, 0.2947, 0.839], ["O", 0.205, 0.3674, 0.9523], ["O", 0.111, 0.2921, 0.7599], ["Si", 0.1763, 0.5148, 0.5965], ["O", 0.2706, 0.1271, 0.9481], ["O", 0.8516, 0.4429, 0.978], ["O", 0.6707, 0.9315, 0.9532], ["Si", 0.9004, 0.9797, 0.7], ["O", 0.1873, 0.5077, 0.8005], ["O", 0.5431, 0.8785, 0.676], ["O", 0.6184, 0.9744, 0.586], ["O", 0.5428, 0.2712, 0.5712], ["O", 0.5696, 0.6956, 0.5067], ["O", 0.5357, 0.3793, 0.9774], ["O", 0.6013, 0.1823, 0.7276], ["O", 0.1383, 0.7616, 0.83], ["Si", 0.72, 0.4727, 0.6545], ["O", 0.5558, 0.0481, 0.888], ["O", 0.2255, 0.1106, 0.5706], ["O", 0.7756, 0.6003, 0.4571], ["O", 0.9878, 0.6612, 0.4288], ["O", 0.4369, 0.6052, 0.6976], ["Hf", 0.4037, 0.3604, 0.8271], ["Si", 0.9949, 0.7637, 0.5958], ["Si", 0.1387, 0.9326, 0.8271], ["O", 0.7915, 0.187, 0.5758], ["Si", 0.15, 0.8668, 0.667], ["O", 0.6964, 0.4734, 0.5295], ["Si", 0.2576, 0.6538, 0.8161], ["O", 0.0648, 0.2128, 0.899], ["O", 0.3522, 0.0591, 0.4481], ["Hf", 0.5606, 0.6399, 0.8128], ["O", 0.3513, 0.7189, 0.7791], ["Hf", 0.2361, 0.1299, 0.7496], ["O", 0.3994, 0.9788, 0.7384], ["O", 0.7614, 0.3832, 0.6955], ["Hf", 0.4573, 0.784, 0.7287], ["O", 0.5066, 0.0233, 0.5125], ["O", 0.312, 0.467, 0.5678], ["Hf", 0.5135, 0.8488, 0.5436], ["Hf", 0.6825, 0.819, 0.6301], ["Hf", 0.5293, 0.4779, 0.5782], ["O", 0.1385, 0.586, 0.9774], ["Si", 0.105, 0.4564, 0.7582], ["O", 0.0521, 0.3505, 0.4276], ["Si", 0.2152, 0.9522, 0.5825], ["O", 0.603, 0.1574, 0.641], ["O", 0.3609, 0.9216, 0.977], ["O", 0.3163, 0.2897, 0.8802], ["O", 0.2417, 0.558, 0.6399], ["Hf", 0.4635, 0.0222, 0.8359], ["O", 0.3481, 0.2553, 0.5025], ["Si", 0.6765, 0.0586, 0.9215], ["O", 0.4497, 0.651, 0.9779], ["Si", 0.7501, 0.2506, 0.7282], ["O", 0.0806, 0.6333, 0.5764], ["Si", 0.6362, 0.149, 0.5924], ["O", 0.8244, 0.0731, 0.8998], ["O", 0.9494, 0.151, 0.9792], ["O", 0.8338, 0.7541, 0.591], ["O", 0.4863, 0.4769, 0.7845], ["O", 0.3775, 0.5949, 0.8479], ["O", 0.3671, 0.1817, 0.7968], ["O", 0.1885, 0.5024, 0.7168], ["O", 0.7337, 0.5228, 0.8219], ["O", 0.3232, 0.4412, 0.4285], ["O", 0.6541, 0.184, 0.9528], ["O", 0.2798, 0.971, 0.8517], ["O", 0.3107, 0.1815, 0.6938], ["O", 0.0392, 0.7661, 0.6452], ["O", 0.5476, 0.4935, 0.455], ["O", 0.9605, 0.539, 0.7537], ["O", 0.1425, 0.9774, 0.779], ["O", 0.635, 0.7046, 0.7551], ["Si", 0.2788, 0.5951, 0.6873], ["O", 0.0157, 0.3023, 0.5198], ["O", 0.2413, 0.7638, 0.6961], ["Si", 0.2156, 0.2483, 0.9177], ["O", 0.2592, 0.7534, 0.4279], ["O", 0.7766, 0.3122, 0.7734], ["O", 0.5601, 0.2037, 0.454], ["O", 0.8673, 0.2715, 0.8465], ["Hf", 0.8745, 0.3597, 0.5606], ["Si", 0.4428, 0.1374, 0.4823], ["O", 0.0818, 0.378, 0.5925], ["O", 0.2495, 0.9365, 0.6327], ["O", 0.8189, 0.9437, 0.658], ["Si", 0.65, 0.5659, 0.4874], ["O", 0.8624, 0.1302, 0.7178], ["O", 0.7613, 0.7174, 0.9773], ["O", 0.0083, 0.0156, 0.8467], ["O", 0.0589, 0.9008, 0.5749], ["O", 0.5649, 0.4568, 0.6369], ["O", 0.5513, 0.8496, 0.4275], ["Hf", 0.8153, 0.6578, 0.7314], ["O", 0.3205, 0.8538, 0.5581], ["Si", 0.942, 0.1458, 0.872], ["O", 0.7803, 0.2601, 0.4286], ["O", 0.7454, 0.635, 0.6715], ["O", 0.8135, 0.451, 0.6137], ["O", 0.5571, 0.6966, 0.5909]]}, "definitions": "The barrier for holes is the channel's valence edge less the insulator's, and that for electrons is the insulator's conduction edge less the channel's. By our own rule, the glass's valence edge passes over one filled level for every 20 anions, which in oxides usually puts it 0.2 to 0.7 eV under the highest, and with nitrogen can put it further. Its conduction edge passes over up to as many empty levels that are spread over fewer than ten atoms.", "run_times": ["r²SCAN and HSE06 on the channel's crystal in our DFT code (8 atoms): 9 s on 16 vCPUs (AMD EPYC).", "melt, quench and vibrations of the glass with PET-MAD, 6 runs (105 atoms): 2,410 to 2,754 s each on 4 vCPUs (AMD EPYC).", "r²SCAN relaxation of the glass in our DFT code, 6 runs (105 atoms): 123 to 707 s each on 16 vCPUs (AMD EPYC, Intel Xeon).", "levels of the glass in our DFT code, once with HSE06 and twice with dielectric-dependent PBE0, 6 runs (105 atoms): 325 to 522 s each on 16 vCPUs (AMD EPYC).", "melt and quench of the insulator on the channel with PET-MAD, 10 runs (240 atoms): 622 to 1,269 s each on 16 vCPUs (AMD EPYC, Intel Xeon).", "r²SCAN relaxation of the stack in our DFT code, 10 runs (240 atoms): 90 to 323 s each on 16 vCPUs (AMD EPYC, Intel Xeon)."]}